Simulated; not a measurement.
{"material": "amorphous SiO₂/largely crystalline HfO₂ with an oxide layer of 75% Ta and 25% Sr", "family": "dipole layers between amorphous silica and largely crystalline hafnia", "design": {"dopant": "Ta", "codopant": "Sr", "share": 25}, "added_cations_1e14_per_cm2": {"Sr": 1.81, "Ta": 5.44}, "method": "Learned potentials made this structure. NEP89 quenched the two films, and PET-MAD relaxed them, and then, with every mass set to 25 u, melted the middle of the stack at 5000 K, held it at 3200 K for 4.5 ps, cooled it to 1400 K in 9 ps and then to 100 K, and relaxed it. r²SCAN at 500 eV (PAW, Γ point, dipole correction) then relaxed it for up to 12 steps, towards 0.12 eV/Å. Atoms tagged 0 stayed where the potentials put them, and those tagged 2 moved as one body. The undoped stacks' and crystalline oxides' values were calculated beforehand in the DFT code, with the same PAW files. A threshold shift is the vacuum step of a blank, which is the same stack with a layer of HfO₂, less this stack's.", "check_against_measurements": "This method missed its check: for six elements, differences between mean shifts were 0.32 V off, where 0.25 was allowed and predicting no change gives 0.44. That supports a large change's direction, and not its size. The other quantities are unchecked. Measured with Sr alone, in other stacks: the most negative of five caps of unknown dose (Kirsch et al., Applied Physics Letters, 2008), whose shifts were 0.25 to 0.6 V in size (Sivasubramani et al., VLSI Symposium 2007).", "limits": "There is no silicon channel, gate metal or fixed charge, and the layer was put at the interface by hand. The potentials have no explicit long-range electrostatics. PET-MAD's energies favour large dipoles more than r²SCAN's do, so it probably exaggerates differences between layers. The slab's free faces can set its gap. The melt's height is fixed by an assumed volume for each oxide, which the added thickness mostly repeats.", "note": "This is one small glass. Its step scatters from glass to glass by 0.6 to 1.2 V, depending on the layer, so only the mean of many is a prediction. A state's shares are as the DFT code divides it among the atoms, and another division would give other shares.", "zero_of_the_shifts": "The blank only adds HfO₂ to HfO₂, which should shift nothing, yet its vacuum step lies 0.26 ± 0.05 V from that of the stack with no layer, for an unknown cause. So the zero of these shifts is unsure by about that much, and those from the blank were mostly more negative than the measured ones.", "threshold_shift_of_all_cells_V": {"mean": -0.465, "standard_error": 0.065, "cells": 127, "mean_from_the_stack_with_no_layer": -0.205}, "r2SCAN": {"vacuum_step_hafnia_less_silica_eV": -1.793, "slab_gap_eV": 4.202, "highest_filled_state_shares": {"O": 0.95, "Si": 0.01, "Hf": 0.02, "Ta": 0.02, "Sr": 0.0}, "lowest_empty_state_shares": {"O": 0.36, "Si": 0.0, "Hf": 0.15, "Ta": 0.48, "Sr": 0.01}, "threshold_shift_V": -0.103, "largest_force_left_eV_per_angstrom": 0.798, "dopants": {"Sr": {"effective_coordination_number": 5.7, "oxygen_bond_angstrom": 2.577, "share_of_its_oxygens_on_Si": 0.43, "share_of_its_oxygens_on_Hf": 0.43}, "Ta": {"effective_coordination_number": 5.19, "oxygen_bond_angstrom": 1.949, "share_of_its_oxygens_on_Si": 0.19, "share_of_its_oxygens_on_Hf": 0.63}}, "Si_O_Si_bridges": 42, "oxygens_on_one_Si": 13, "O_O_bonds": 0}, "structure_from_the_learned_potentials": {"cell_angstrom": [10.5, 10.5, 30.0], "elements": "O O O O Si Si O Si Si Si Si O O Si O O O O Si O O O Si O O O Si Si O Si Si Si Si O O O O Si O O O Si O Si O O O O Si O O O O O O Si Si O Si O O O O O Si O O O O Si O O Hf O O O O O O O O O O O O O O Hf O Hf O Hf O O Hf O O O O O Hf Hf O Hf O O O O O Hf O Hf Hf Hf O Hf O Hf O Hf O O O O O O Hf Hf Hf O Hf O O O Hf Hf Hf O O O O Hf Hf O Ta Sr O O O O O O O O O Ta O O Ta O O Ta Sr O O O Ta Ta O", "tags": "1110011010111111010010010010010001010111011110111000001101001110101001011121111211222112221122121211212122222221122212121212111222121121211211121111111111111111111111111", "positions_angstrom": [[0.919, 6.381, 10.866], [6.494, 4.335, 19.354], [7.575, 4.421, 15.486], [1.158, 9.436, 7.513], [10.282, 9.322, 8.319], [7.445, 6.998, 11.822], [2.615, 10.065, 12.993], [3.871, 9.848, 6.827], [1.173, 3.522, 12.832], [7.702, 5.45, 6.778], [3.804, 0.236, 9.726], [4.032, 6.934, 10.989], [1.685, 4.057, 11.378], [10.487, 6.906, 12.085], [4.85, 8.323, 12.984], [8.11, 1.655, 11.888], [6.388, 6.367, 6.579], [0.376, 0.55, 11.903], [8.786, 3.986, 9.172], [4.925, 8.612, 6.657], [10.325, 4.436, 9.414], [4.45, 1.598, 9.148], [5.206, 7.167, 7.34], [7.963, 1.034, 14.423], [5.641, 7.363, 8.905], [8.546, 9.056, 5.739], [7.008, 5.979, 19.54], [4.771, 2.083, 7.635], [7.656, 3.997, 6.044], [1.168, 4.955, 10.131], [1.164, 9.407, 5.901], [3.706, 4.853, 8.235], [9.131, 0.048, 6.142], [4.818, 4.909, 9.41], [3.899, 6.18, 7.3], [8.205, 3.754, 10.622], [9.299, 10.493, 7.772], [8.499, 3.214, 12.117], [6.298, 10.39, 12.907], [5.312, 3.45, 14.632], [9.624, 7.906, 7.858], [10.152, 9.672, 11.544], [2.672, 7.218, 13.561], [7.838, 0.47, 12.918], [4.804, 9.949, 10.723], [0.422, 7.996, 5.493], [2.56, 0.715, 10.624], [6.55, 5.932, 11.0], [5.27, 6.303, 10.096], [3.931, 3.467, 7.404], [6.352, 2.299, 7.503], [4.395, 0.877, 6.592], [0.125, 0.099, 5.436], [2.744, 9.601, 5.642], [3.323, 7.63, 18.931], [1.965, 0.75, 12.141], [9.46, 7.758, 6.223], [0.42, 8.456, 12.289], [7.792, 2.586, 6.85], [8.871, 6.288, 6.003], [7.436, 3.874, 13.106], [8.75, 9.745, 12.374], [8.988, 6.877, 11.443], [8.246, 1.367, 5.86], [5.631, 9.294, 11.912], [8.867, 2.793, 8.061], [2.032, 2.142, 12.957], [2.251, 5.004, 8.934], [7.91, 5.144, 8.384], [3.946, 6.954, 12.629], [3.472, 9.816, 8.415], [10.237, 9.429, 9.936], [2.369, 8.968, 14.623], [1.958, 5.802, 16.693], [1.506, 9.444, 24.562], [7.19, 6.761, 13.413], [8.354, 6.015, 20.624], [7.756, 5.923, 18.04], [0.785, 7.936, 15.434], [6.748, 5.945, 24.564], [8.491, 9.356, 20.974], [3.215, 5.937, 20.882], [1.82, 7.693, 22.745], [9.563, 9.448, 24.512], [9.56, 5.952, 24.519], [3.685, 10.353, 18.522], [1.008, 4.132, 18.872], [5.601, 0.696, 24.133], [4.35, 4.203, 22.552], [8.192, 5.949, 23.042], [6.2, 0.595, 18.862], [4.642, 7.712, 20.469], [4.35, 0.696, 22.547], [7.076, 4.198, 22.749], [7.355, 2.335, 19.228], [7.075, 0.697, 22.748], [0.51, 5.905, 20.617], [4.306, 5.956, 24.51], [5.756, 5.989, 20.78], [1.609, 4.345, 14.193], [5.604, 4.197, 24.136], [4.67, 0.548, 20.342], [7.074, 7.697, 22.751], [4.767, 4.186, 20.478], [1.823, 0.696, 22.745], [9.602, 0.697, 22.558], [9.562, 2.447, 24.513], [6.749, 9.447, 24.564], [1.821, 4.199, 22.739], [2.938, 9.445, 23.028], [4.307, 9.448, 24.502], [10.096, 0.727, 20.51], [1.936, 9.27, 19.083], [0.358, 0.695, 24.14], [9.602, 4.199, 22.56], [5.6, 7.696, 24.137], [7.491, 2.71, 17.189], [0.358, 4.196, 24.14], [6.383, 7.583, 19.196], [0.356, 7.694, 24.143], [8.932, 8.268, 18.701], [1.504, 5.942, 24.563], [2.938, 2.129, 17.527], [1.505, 2.449, 24.556], [3.521, 4.292, 18.886], [3.243, 2.382, 20.72], [6.82, 2.362, 15.354], [2.941, 5.947, 23.031], [8.19, 9.447, 23.041], [4.308, 2.448, 24.501], [9.961, 4.154, 20.456], [6.749, 2.447, 24.56], [5.302, 1.134, 16.003], [2.278, 0.411, 15.499], [8.192, 2.447, 23.039], [9.905, 7.647, 20.397], [2.94, 2.448, 23.026], [3.224, 9.464, 20.88], [8.519, 2.499, 20.941], [9.603, 7.694, 22.558], [10.272, 4.173, 16.076], [2.094, 5.932, 19.112], [7.366, 9.473, 19.347], [4.35, 7.695, 22.549], [9.953, 8.362, 16.958], [6.339, 8.418, 15.216], [3.965, 9.094, 15.898], [0.517, 9.351, 20.584], [1.328, 0.839, 19.261], [10.453, 6.174, 13.512], [5.712, 2.333, 20.565], [0.592, 2.542, 20.746], [4.635, 5.552, 13.035], [0.78, 7.484, 18.754], [10.042, 3.358, 12.658], [3.709, 0.406, 16.64], [8.716, 0.668, 19.093], [5.543, 6.134, 15.532], [0.648, 5.762, 15.327], [0.739, 9.644, 17.463], [9.015, 3.724, 18.748], [8.652, 4.596, 17.019], [3.456, 4.06, 15.996], [9.599, 6.41, 16.448], [5.794, 9.448, 20.749], [6.818, 8.404, 11.291], [2.092, 2.603, 19.187], [6.163, 5.153, 14.132], [8.509, 9.121, 16.208]]}, "structure_after_r2SCAN": {"cell_angstrom": [10.5, 10.5, 30.0], "elements": "O O O O Si Si O Si Si Si Si O O Si O O O O Si O O O Si O O O Si Si O Si Si Si Si O O O O Si O O O Si O Si O O O O Si O O O O O O Si Si O Si O O O O O Si O O O O Si O O Hf O O O O O O O O O O O O O O Hf O Hf O Hf O O Hf O O O O O Hf Hf O Hf O O O O O Hf O Hf Hf Hf O Hf O Hf O Hf O O O O O O Hf Hf Hf O Hf O O O Hf Hf Hf O O O O Hf Hf O Ta Sr O O O O O O O O O Ta O O Ta O O Ta Sr O O O Ta Ta O", "tags": "1110011010111111010010010010010001010111011110111000001101001110101001011121111211222112221122121211212122222221122212121212111222121121211211121111111111111111111111111", "positions_angstrom": [[1.063, 6.142, 10.997], [7.098, 4.126, 19.143], [8.049, 4.548, 15.378], [1.158, 9.436, 7.513], [10.282, 9.322, 8.319], [7.572, 6.942, 11.729], [2.756, 9.972, 12.916], [3.871, 9.848, 6.827], [1.231, 3.392, 12.624], [7.702, 5.45, 6.778], [3.827, 0.223, 9.71], [4.171, 6.782, 11.079], [1.673, 3.674, 11.094], [10.577, 6.827, 12.07], [4.938, 8.324, 12.984], [8.328, 1.48, 11.67], [6.388, 6.367, 6.579], [0.449, 0.455, 11.976], [8.786, 3.986, 9.172], [4.925, 8.612, 6.657], [10.304, 4.484, 9.343], [4.45, 1.598, 9.148], [5.206, 7.167, 7.34], [8.135, 0.872, 14.266], [5.641, 7.363, 8.905], [8.546, 9.056, 5.739], [7.635, 5.749, 19.4], [4.771, 2.083, 7.635], [7.656, 3.997, 6.044], [1.173, 4.828, 10.08], [1.164, 9.407, 5.901], [3.706, 4.853, 8.235], [9.131, 0.048, 6.142], [4.854, 4.884, 9.377], [3.899, 6.18, 7.3], [8.242, 3.742, 10.651], [9.299, 10.493, 7.772], [8.57, 3.041, 12.071], [6.42, 10.374, 12.737], [5.601, 3.7, 15.085], [9.624, 7.906, 7.858], [10.272, 9.572, 11.527], [2.844, 7.073, 13.605], [7.99, 0.366, 12.759], [4.834, 9.899, 10.67], [0.422, 7.996, 5.493], [2.584, 0.689, 10.611], [6.668, 5.863, 10.935], [5.36, 6.249, 10.078], [3.931, 3.467, 7.404], [6.352, 2.299, 7.503], [4.395, 0.877, 6.592], [0.125, 0.099, 5.436], [2.744, 9.601, 5.642], [3.954, 7.413, 18.741], [2.041, 0.654, 12.134], [9.46, 7.758, 6.223], [0.597, 8.356, 12.172], [7.792, 2.586, 6.85], [8.871, 6.288, 6.003], [7.521, 3.424, 13.23], [8.851, 9.562, 12.328], [9.116, 6.843, 11.327], [8.246, 1.367, 5.86], [5.693, 9.238, 11.831], [8.867, 2.793, 8.061], [2.122, 2.05, 12.981], [2.251, 5.004, 8.934], [7.91, 5.144, 8.384], [4.155, 6.852, 12.707], [3.472, 9.816, 8.415], [10.296, 9.433, 9.922], [2.818, 8.937, 14.59], [2.543, 5.561, 16.386], [2.133, 9.21, 24.381], [7.427, 6.754, 13.337], [8.979, 5.761, 20.504], [8.503, 5.729, 17.974], [1.242, 7.872, 15.297], [7.376, 5.711, 24.384], [9.109, 9.172, 20.796], [3.849, 5.747, 20.697], [2.448, 7.459, 22.564], [10.191, 9.214, 24.332], [10.187, 5.719, 24.339], [4.301, 10.189, 18.412], [1.592, 3.932, 18.686], [6.228, 0.462, 23.953], [4.978, 3.969, 22.371], [8.82, 5.715, 22.862], [6.822, 0.372, 18.619], [5.266, 7.47, 20.286], [4.978, 0.462, 22.366], [7.703, 3.964, 22.568], [7.986, 2.118, 18.977], [7.702, 0.463, 22.568], [1.143, 5.684, 20.434], [4.934, 5.722, 24.329], [6.393, 5.749, 20.642], [1.821, 4.401, 13.749], [6.232, 3.963, 23.956], [5.307, 0.329, 20.166], [7.702, 7.464, 22.571], [5.402, 3.95, 20.309], [2.451, 0.462, 22.564], [10.23, 0.463, 22.378], [10.19, 2.213, 24.333], [7.377, 9.214, 24.384], [2.448, 3.966, 22.559], [3.566, 9.211, 22.848], [4.935, 9.214, 24.321], [10.694, 0.512, 20.331], [2.569, 9.064, 18.94], [0.985, 0.461, 23.959], [10.229, 3.966, 22.379], [6.227, 7.463, 23.957], [8.122, 2.619, 16.912], [0.986, 3.962, 23.96], [7.011, 7.337, 19.047], [0.983, 7.46, 23.962], [9.56, 8.039, 18.616], [2.132, 5.708, 24.382], [3.463, 1.93, 17.415], [2.132, 2.215, 24.375], [4.077, 4.026, 18.812], [3.872, 2.133, 20.598], [7.196, 2.47, 15.135], [3.568, 5.713, 22.851], [8.818, 9.213, 22.86], [4.935, 2.214, 24.32], [10.554, 3.952, 20.26], [7.376, 2.213, 24.38], [5.811, 1.023, 15.778], [2.896, 0.451, 15.339], [8.82, 2.213, 22.859], [10.556, 7.424, 20.264], [3.567, 2.215, 22.846], [3.858, 9.222, 20.711], [9.125, 2.264, 20.736], [10.23, 7.46, 22.378], [10.844, 4.073, 15.846], [2.732, 5.714, 18.91], [7.981, 9.25, 19.151], [4.977, 7.462, 22.368], [10.538, 8.22, 16.889], [6.952, 8.785, 15.064], [4.433, 8.999, 15.822], [1.141, 9.13, 20.43], [1.924, 0.622, 19.141], [10.503, 6.187, 13.52], [6.356, 2.105, 20.34], [1.199, 2.352, 20.592], [4.944, 5.582, 13.28], [1.411, 7.291, 18.579], [10.108, 3.258, 12.601], [4.292, 0.298, 16.547], [9.34, 0.448, 18.885], [6.159, 6.586, 15.71], [1.181, 5.769, 15.099], [1.442, 9.458, 17.269], [9.639, 3.463, 18.548], [9.266, 4.422, 16.852], [3.27, 3.255, 15.354], [10.222, 6.302, 16.35], [6.424, 9.229, 20.543], [6.863, 8.325, 11.219], [2.681, 2.42, 19.093], [6.471, 5.366, 14.47], [9.054, 9.062, 16.279]]}, "run_times": ["melt and quench of 2 cells with the learned potential PET-MAD, 64 runs (169 atoms): 2,132 to 3,980 s each on 4 vCPUs (AMD EPYC, Intel Xeon).", "r²SCAN relaxation, 128 runs (169 atoms): 130 to 752 s each on 16 vCPUs (AMD EPYC, Intel Xeon).", "HSE06 single point, 4 runs (169 atoms): 419 to 652 s each on 16 vCPUs (AMD EPYC)."]}